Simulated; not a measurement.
{"formula": "Ba6Sb2AsI3", "space_group": "C2/m", "property": "orbital make-up of the electronic states", "method": {"name": "r²SCAN+rVV10, with Löwdin's projections of the states", "program": "our DFT code", "known_error": "In our tests on 61 crystals, our DFT code and VASP agreed within 0.05 eV on a centre and 1 point on a share nine times in ten, but another choice of orbitals often changes a share by 10 to 60% of itself, and typically moves a centre by 0.1 eV, or by 0.3 for an early metal's d and 0.7 for a metal's p."}, "notes": ["Our DFT code projects the states on free atoms' orbitals, made orthogonal by Löwdin's method, and our own script averages over energy, so counts and shares are approximate.", "A shell's centre is the mean energy of the middle 80% of its filled states, over all its element's atoms, and its marks are the means around their 10% and 90% points. Its count includes its share of the bonds, so a formally empty shell has one too.", "Energies are from the valence-band top, and states are counted down to −17 eV. A shell may have gaps between its marks, so its centre is a mean and needn't be a level. Weight in a distant band can pull a mark far out, and the centre too.", "The shares of the highest filled and the lowest empty state are means over any states that are degenerate with them. Those within 0.3 eV can differ, since a flatter band nearby can outweigh that state.", "The rest of the states lies in shells that aren't named, such as most elements' outer s, or in no orbital, as between the atoms. Most metals' empty p shells aren't projected on, so their neighbours' counts and shares take in part of that weight.", "The empty d shell of Ba is projected on for the shares, and not for the counts.", "The d shell of Ba is wide enough to take in part of the neighbours' states, so its weight in the filled states can be too high.", "These states are calculated without spin–orbit coupling, which would split Ba 5p, I 5p and Sb 5p.", "The remaining notes are on the crystal's structure and ground state.", "The gap in r²SCAN+rVV10 is typically 20 to 30% too narrow, by our tests."], "values": {"filled_shells": {"Ba 5p": {"electrons_per_atom": 6.0, "centre_eV": -13.17, "lower_mark_eV": -13.4, "upper_mark_eV": -12.9}, "Sb 5s": {"electrons_per_atom": 1.8, "centre_eV": -7.22, "lower_mark_eV": -7.7, "upper_mark_eV": -7.1}, "Sb 5p": {"electrons_per_atom": 5.0, "centre_eV": -0.38, "lower_mark_eV": -1.0, "upper_mark_eV": -0.1}, "As 4s": {"electrons_per_atom": 1.8, "centre_eV": -8.5, "lower_mark_eV": -9.4, "upper_mark_eV": -8.5}, "As 4p": {"electrons_per_atom": 5.0, "centre_eV": -0.54, "lower_mark_eV": -1.0, "upper_mark_eV": -0.2}, "I 5p": {"electrons_per_atom": 5.7, "centre_eV": -3.7, "lower_mark_eV": -4.0, "upper_mark_eV": -3.4}}, "shares_within_0.3_eV_of_the_valence_band_top_percent": {"Sb 5p": 54, "Ba 5d": 27, "As 4p": 14, "I 5p": 1, "the rest": 4}, "shares_within_0.3_eV_of_the_conduction_band_bottom_percent": {"Ba 5d": 93, "Sb 5p": 1, "I 5p": 1, "the rest": 5}, "shares_of_the_highest_filled_state_percent": {"Sb 5p": 68, "Ba 5d": 28, "I 5p": 2, "As 4p": 1, "the rest": 2}, "shares_of_the_lowest_empty_state_percent": {"Ba 5d": 96, "the rest": 4}}, "structure": {"cell": {"a": 8.61, "b": 14.912, "c": 8.695, "beta": 109.29}, "sites": [["Ba", "4i", 0.2499, 0, 0.7861], ["Ba", "8j", 0.2321, 0.1607, 0.214], ["Sb", "4g", 0, 0.3334, 0], ["As", "2a", 0, 0, 0], ["I", "2d", 0, 0.5, 0.5], ["I", "4h", 0, 0.1688, 0.5]], "relaxed_in": "r²SCAN+rVV10", "starting_structure": "a calculated one from the Alexandria database"}, "ground_state": {"method": "r²SCAN+rVV10", "program": "our DFT code", "energy_above_hull_meV_per_atom": 3, "magnetic_order": "none"}, "notes_on_the_results": {"notes": ["The highest energy at which Ba 5p holds most of the states is −12.82 eV, and the next band begins 4.30 eV above that."]}, "run_times": {"this_property": ["Our DFT code, r²SCAN+rVV10 single point with density of states, 2 runs (12 atoms, 48 k-points, 448-point k-mesh for the density of states): 74 to 87 s each on 16 vCPUs (Intel Xeon).", "Of these, the runs added for the analysis of the shells (methods run: r²SCAN+rVV10) used 23 vCPU-minutes.", "Of these, the runs added for the analysis of the band edges (methods run: r²SCAN+rVV10) used 20 vCPU-minutes.", "A calculation may also rest on runs that weren't added for it."]}}